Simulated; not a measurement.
{"formula": "MnAl3", "space_group": "I4/mmm", "property": "magnetic ground state among collinear orders", "method": {"name": "r²SCAN", "program": "dft", "known_error": "On metals of V to Ni other than oxides and halides in our tests, it told rightly whether a magnet has a net moment or is an antiferromagnet in 82 of 96, made strong magnets' net moments 14% too large on average, and gave moments to 13 of 22 that have no magnetic order. Its competing phases and elements may have used any of our builds. Put on one zero, their energies agreed within 0.13 meV per atom in nine of ten, but about one magnetic run in fifty ended in another state."}, "notes": ["The moments are spins alone, and a site's is that within a sphere whose radius is about 0.4 of its atom's shortest bond.", "Plain r²SCAN's moments in the antiferromagnetic metals that we tested were about right where the measured ones are large, but 1 to 2 μB too high where those are about 2 μB or less. Plain r²SCAN also gives moments, small or large, to many metals that have no magnetic order."], "caution": "Some of these results are doubtful; see the notes after them.", "structure": {"cell": {"a": 3.828, "c": 16.006}, "sites": [["Mn", "4e", 0, 0, 0.1255], ["Al", "4c", 0, 0.5, 0], ["Al", "4d", 0, 0.5, 0.25], ["Al", "4e", 0, 0, 0.3759]], "relaxed_in": "r²SCAN", "starting_structure": "a calculated one from the Alexandria database"}, "values": {"magnetic_order": "antiferromagnetic", "kind_of_order_is_decided_in_this_method": true, "net_moment_μB_per_formula_unit": 0.0, "site_moments_μB": {"Mn": [3.14, -3.14]}, "list_of_orders": [{"order": "the ground state's order (spins opposed in all of the Mn–Mn pairs at 3.83 Å, all at 3.89 Å and half at 4.87 Å)", "energy_meV_per_magnetic_atom": -18.8}, {"order": "parallel spins", "energy_meV_per_magnetic_atom": 0}, {"order": "spins opposed in none of the Mn–Mn pairs at 3.83 Å, none at 3.89 Å and all at 4.87 Å", "energy_meV_per_magnetic_atom": 1.1}, {"order": "spins opposed in half of the Mn–Mn pairs at 3.83 Å, none at 3.89 Å and half at 4.87 Å", "energy_meV_per_magnetic_atom": 31}]}, "ground_state": {"method": "r²SCAN", "program": "dft", "energy_above_hull_meV_per_atom": 28}, "notes_on_the_results": {"notes": ["By their coarse meshes of k-points, the list's energies can be several meV off.", "Another structure of this formula, one built by analogy with a form of CrAl₃, in space group I4/mmm too but with its atoms arranged differently, lies 23 meV per atom below the crystal.", "Spins are opposed in all of the Mn–Mn pairs at 3.83 Å and in all at 4.02 Å.", "This is the lowest state found from nine collinear starts. The list's distances and energies, per Mn, are from rougher runs with fewer k-points, on the structure relaxed from parallel spins. With the two compared states relaxed and with the full k-points, this state lies 29 meV per Mn below parallel spins. The list leaves out further states, from +56 up.", "In its magnetic order, a distortion strains the crystal by up to 0.2%, which is averaged out in the structure that is given."]}}